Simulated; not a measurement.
{"formula": "ScZrN2", "space_group": "P4/mmm", "property": "dilute substitutional solute", "of": {"solute": "In"}, "method": {"name": "r²SCAN supercell, relaxed in a fixed cell and corrected for its strain", "program": "dft", "known_error": "In pure non-magnetic metals, plain r²SCAN missed 22 measured heats of solution by 0.13 eV on average and up to 0.5, 32 changes of volume by 0.6 Å³ and up to 3.8, with transition metals' the worst, and 18 bindings with a vacancy by 0.07 eV and up to 0.2, and all three heats at saturation were 0.3 to 0.7 eV too high; no compound was checked."}, "notes": ["One atom of In took the place of one of Sc or Zr or N in a supercell of 68 atoms that repeats every 9.6 Å, and the atoms were relaxed in the fixed cell. Each of four unlike sites was calculated.", "An element's sites are numbered in the order in which the structure lists them."], "values": {"replaces": "Sc", "heat_of_solution_from_its_element_eV": 2.01, "chemical_potential_of_the_replaced_atom_for_that_heat_from_its_element_eV": -3.49, "heat_of_solution_at_saturation_eV": 2.01, "change_of_volume_Å3_per_solute_atom": 2.9}, "structure": {"cell": {"a": 3.213, "c": 4.532}, "sites": [["Sc", "1a", 0, 0, 0], ["Zr", "1d", 0.5, 0.5, 0.5], ["N", "1b", 0, 0, 0.5], ["N", "1c", 0.5, 0.5, 0]], "relaxed_in": "r²SCAN", "starting_structure": "a calculated one, made by putting other elements into a structure from the Materials Project or the Crystallography Open Database and relaxing it with the learned potential PET-OMat"}, "ground_state": {"method": "r²SCAN", "program": "dft", "energy_above_hull_meV_per_atom": 0, "magnetic_order": "none"}, "notes_on_the_results": {"notes": ["Its heat of solution on Sc is 2.01 eV, counted from tetragonal In (space group I4/mmm). That is for the growth of the host that favours the solute most, with a chemical potential, counted from the element at 0 K, of −3.49 eV for Sc, in equilibrium with N₂ gas at 1000 K and 1 bar and solid ZrN from our own calculations. The heat would be 2.01 eV on Zr, 6.58 eV on N2 and 7.23 eV on N1, in the growth that favours each. So those differences needn't be site preferences. The In prefers the site of Sc to that of Zr by 0.08 eV where the host is grown poorest in Sc, and the site of Zr to that of Sc by 0.07 eV where it is poorest in Zr or N. None of the compounds of In that were calculated would form first in that growth, so the heat at saturation is the same. The higher the heat at saturation, the less dissolves.", "With the In on Sc, relaxing moves the nearest atoms: 6 N by 0.03 Å outwards. The In stays on the site, and as nearest neighbours has 6 N at 2.30 Å. By the cell's stress and the host's bulk modulus, each atom of In would swell the crystal by 2.9 Å³, or 25% of a mean atom's volume. This state has no moments, and no run started with one on the solute.", "On Zr the In would change the volume by +1.6 Å³, and has 6 N at 2.30 Å. On N2 it would change the volume by +20.4 Å³, and has 4 Sc at 2.51 Å and 2 Zr at 2.52 Å. On N1 it would change the volume by +22.5 Å³, and has 2 Sc at 2.49 Å and 4 Zr at 2.51 Å.", "No site between the atoms was calculated. Each cell was relaxed again after the In had been pushed 0.3 Å off its place, so that no symmetry could hold it. That gained no more than 0.02 eV. A lower form may still have been missed. Zero-point motion and the entropy of vibrations are left out."]}, "run_times": {"this_property": ["Choice of a supercell: 4 s on 16 vCPUs (AMD EPYC).", "r²SCAN single point, 3 runs (4 atoms, 3,570 k-points): 61 s to 1.8 min each on 4 vCPUs (Intel Xeon), summing to 4.2 min.", "r²SCAN single point, 8 runs (68 atoms): from 74 s (3×3×3 k-mesh, spin-polarised) to 4.5 min (210 k-points) on 16 vCPUs, summing to 21 min.", "r²SCAN relaxation in a fixed cell, 12 runs (68 atoms, 3×3×3 k-mesh): from 50 s (4 steps) to 2.2 min (6 steps) on 16 vCPUs (Intel Xeon), summing to 17 min.", "Together these used 10 vCPU-hours.", "Its runs, timed or not, include those on the perfect crystal, but not any shared ones behind its elements' energies and its competing phases."]}}